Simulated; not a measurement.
{"film": "amorphous In–Ga–Zn oxide (In:Ga:Zn = 4:2:3)", "defect": "one added H", "method": "Plane-wave PAW DFT in VASP 6.6.1, with the potentials In_d, Ga_d_GW, Zn, O and H, at 450 eV, in a periodic amorphous cell of about 72 metal atoms, made self-consistent at the one k-point (¼, ¼, ¼). Each run begins with a rough one in PBEsol, which in a charged cell gives a BRMIX warning, as it starts from neutral atoms. Every run is a single point at a structure that r²SCAN relaxed in our DFT code, in a cell that a learned potential had quenched. A defect's structure is a minimum from a search about one site. It needn't be the lowest there, nor its charge the stable one. The cell has one defect for about 100 O, and a uniform background cancels any charge. Its O are matched to the perfect film's by the least movement, which also names any vacant site, and a distance from the defect is from the nearest of that site and its H. r²SCAN and LAK are meta-GGAs, and HSE06 is a screened hybrid. A quadrupole coupling, as NMR sees it, is C_Q = eQV_zz/h, where V_zz is the largest principal value in size of the electric field gradient at the nucleus, with the atoms at rest and no spin. η is that tensor's asymmetry, from 0 to 1, and near 1 the sign of C_Q means little. Q is 2.85783 for ²H, −25.58 for ¹⁷O, 772 for ¹¹⁵In, 107 for ⁷¹Ga and 122 for ⁶⁷Zn, in mb (Pyykkö, Mol. Phys. 116, 1328, 2018), the last good to 8%. The cores are frozen, so their polarisation is left out. The atoms described are any H, any hydroxyl's O, the nearest metal to any H on metal and, where electrons are trapped, the nearby metal or pair of metals whose spheres gain most s electrons in r²SCAN. Beside an H, those must also match the metals that hold the electrons in our DFT code. If that leaves no O or no metal, the most changed one is added, which is that within 4 Å whose 1s level the defect moves most, up or down. In, Ga and Zn count as bonded to O within 2.65, 2.35 and 2.5 Å, and to H within 2.45, 2.2 and 2.25, and H to O within 1.3.", "film's_making": "The film is modelled by 6 cubic, periodic and stoichiometric cells of 168 atoms, with no surface and no hydrogen of their own. A learned potential cooled each from a melt, at 10 K/ps from 1,900 to 700 K, at no pressure. 2 more of this film's cells were dropped for beginning to crystallise. r²SCAN relaxed the cells to zero pressure, though a cube keeps a shear stress of about 1 GPa, and aged them: it put a vacancy (neutral, and +2) or a proton at each O, or a hydride beside each metal atom, relaxed, undid that and relaxed again, and kept any form that was over 0.04 eV lower with no O–O or metal–metal bond. A wider search can still find lower ones. A sputtered or ALD film isn't made so, and its structure may differ.", "known_errors": "Against PySCF's r²SCAN with all electrons in 11 small molecules, the gradients at In, Ga and Zn were on average 10 to 12% too small with the usual potentials, and 2 to 4% with semicore ones, which free the next s and p shells. With either they were about 4% too small at O, and 3% too large at H. In four cells of amorphous InGaZnO₄, semicore potentials raised In's by 10%, Ga's by 9% and Zn's by 4%. No value here is corrected for that. In five defects' cells with the usual potentials, a cutoff of 600 eV or four k-points moved an element's in r²SCAN by under 1% on average. No larger cell was tried, and no second code has repeated a film.", "lab_check": "Against seven measured couplings of Zn, Ga and O in crystalline oxides and hydroxides, r²SCAN's median miss was 20%, which misses our bar of 15%, LAK's 20% and HSE06's 18%. r²SCAN's were 20 to 26% too small at three Ga, 43% at the one Zn, and up to 17% too large at three O. With semicore potentials, which we tried afterwards, its median miss was 18%. We found none at In or H, or in a film.", "series": "Quadrupole couplings: added H atoms in amorphous In–Ga–Zn oxide (In:Ga:Zn = 4:2:3)", "cell": {"name": "cell 1, site 121", "atoms_with_no_defect": "In32 Ga16 Zn24 O96", "side_Å": 12.83, "film's_density_g/cm³": 6.04}, "charge": "−1", "hydrogen_is": "a hydroxyl", "atoms_within_4_Å_of_the_defect_or_described_below,_by_their_numbers_in_this_cell,_xyz_in_Å": "H 168: 0.00 0.00 0.00; O 126: 0.70 0.19 0.69; O 78: -1.39 -0.39 -0.84; Ga 46: -0.12 0.82 2.24; Zn 69: 2.46 0.88 0.14; Zn 71: -2.23 -1.43 0.74; In 3: -0.48 -1.05 -2.66; O 115: -1.71 -0.10 2.40; Ga 33: -2.59 1.02 -1.08; O 73: -0.80 -2.63 1.39; O 131: 1.37 -2.91 -0.15; O 104: 0.28 3.10 -1.07; O 157: -2.65 1.87 0.57; In 17: 1.39 -2.35 1.88; O 139: 1.70 -1.12 -2.63; Ga 36: -0.41 -3.42 -0.22; O 135: -0.37 2.61 2.39; O 151: 0.06 0.89 -3.53; O 113: 3.59 -0.79 -0.20; In 9: -0.99 3.57 0.59; O 144: 3.12 1.32 -1.65; O 121: 1.21 0.78 3.48; Zn 61: -0.33 2.66 -2.85; O 105: -2.18 2.22 -2.41; O 72: -0.82 -3.26 -2.05; Zn 54: 2.04 0.81 -3.33; In 12: 1.34 -1.53 4.59", "about_this_form": ["Its H is bonded as at charge +1, and metals nearby trap the two further electrons. Except in Ga-rich films with no In, such forms nearly always lie over their site's form at +1 in HSE06, even with the Fermi level at the conduction edge."], "nuclei": [{"nucleus": "²H of atom 168", "is": "a hydroxyl's H", "neighbours_(and_how_many_O_each_metal_has)": "nearest O at 0.999 and 1.67 Å; its O has Ga at 1.87 Å (4 O), Zn at 1.96 Å (4 O)", "C_Q_MHz": {"r²SCAN": 0.195, "LAK": 0.193, "HSE06": 0.195}, "η": {"r²SCAN": 0.09, "LAK": 0.1, "HSE06": 0.09}}, {"nucleus": "¹⁷O of atom 126", "is": "a hydroxyl's O", "neighbours_(and_how_many_O_each_metal_has)": "Ga at 1.87 Å (4 O), Zn at 1.96 Å (4 O); H at 0.999 Å", "from_the_defect_Å": 1.0, "in_the_perfect_film": "Ga at 1.84 Å (4 O), Zn at 1.89 Å (4 O), In at 2.20 Å (6 O)", "moved_from_there_Å": 0.25, "in_the_perfect_film_in_r²SCAN": {"C_Q_MHz": 4.92, "η": 0.28}, "C_Q_MHz": {"r²SCAN": 5.24, "LAK": 5.13, "HSE06": 5.41}, "η": {"r²SCAN": 0.71, "LAK": 0.81, "HSE06": 0.69}}, {"nucleus": "¹¹⁵In of atom 17", "is": "a metal with a share of the trapped electrons", "neighbours": "O at 2.11, 2.19, 2.21 and 2.26 Å; nearest metal In at 2.83 Å", "from_the_defect_Å": 3.32, "in_the_perfect_film": "O at 2.11, 2.13, 2.20, 2.21, 2.30 and 2.33 Å; nearest metal Ga at 2.99 Å", "moved_from_there_Å": 0.75, "s_electrons_gained_in_r²SCAN": 0.13, "in_the_perfect_film_in_r²SCAN": {"C_Q_MHz": 183, "η": 0.41}, "C_Q_MHz": {"r²SCAN": -318, "LAK": -333, "HSE06": -337}, "η": {"r²SCAN": 0.59, "LAK": 0.56, "HSE06": 0.59}}, {"nucleus": "¹¹⁵In of atom 12", "is": "a metal with a share of the trapped electrons", "neighbours": "O at 2.10, 2.16, 2.20 and 2.56 Å; nearest metal In at 2.83 Å", "from_the_defect_Å": 5.02, "in_the_perfect_film": "O at 2.09, 2.12, 2.13, 2.14 and 2.29 Å; nearest metal Zn at 3.32 Å", "moved_from_there_Å": 0.21, "s_electrons_gained_in_r²SCAN": 0.13, "in_the_perfect_film_in_r²SCAN": {"C_Q_MHz": 78, "η": 0.93}, "C_Q_MHz": {"r²SCAN": -169, "LAK": -185, "HSE06": -183}, "η": {"r²SCAN": 0.69, "LAK": 0.65, "HSE06": 0.67}}], "other_atoms_within_4_Å": {"columns": "the atom (and its neighbours), its distance from the defect in Å, C_Q in MHz in the perfect film in r²SCAN, the same here in r²SCAN, LAK and HSE06, and η here in r²SCAN", "rows": ["O 78 (InGaZn) 1.67 6.65 4.19 3.94 4.37 0.49", "Ga 46 (4 O) 2.39 -17.9 15.5 15.5 16.0 0.46", "Zn 69 (4 O) 2.61 -26.2 18.3 18.6 18.6 0.71", "Zn 71 (5 O) 2.75 -10.0 14.8 15.1 14.8 0.82", "In 3 (6 O) 2.90 -224 -161 -159 -169 0.78", "O 115 (InGa2Zn) 2.95 2.96 2.95 2.83 3.07 0.98", "Ga 33 (4 O) 2.98 12.7 -9.1 -9.0 -9.4 0.70", "O 73 (InGaZn2) 3.08 -2.00 -2.09 -2.01 -2.16 0.95", "O 131 (In2Ga) 3.22 4.26 4.58 4.20 4.88 0.27", "O 104 (InZn2, was InZn3) 3.29 -2.25 4.05 3.83 4.15 0.72", "O 157 (In2Ga2, was In2Ga) 3.29 2.15 -2.19 -2.10 -2.23 0.82", "O 139 (In3Zn) 3.33 -1.84 -1.94 -1.89 -2.03 0.29", "Ga 36 (4 O, was 5 O) 3.45 -18.2 -16.4 -16.5 -17.1 0.86", "O 135 (InGaZn2) 3.56 4.19 3.34 3.17 3.48 0.33", "O 151 (In2Zn2) 3.64 2.90 2.86 2.77 2.92 0.44", "O 113 (InGa2Zn, was InGa2) 3.68 -2.95 2.53 2.40 2.62 0.81", "In 9 (6 O) 3.75 -121 152 150 161 0.84", "O 144 (GaZn3) 3.77 4.33 -3.34 3.20 -3.42 0.98", "O 121 (InGa2Zn, was In2Ga2) 3.77 3.27 -3.82 -3.69 -3.97 0.72", "Zn 61 (4 O) 3.91 5.8 -13.7 -13.8 -14.2 0.69", "O 105 (Ga2Zn) 3.93 4.27 4.39 4.08 4.57 0.89", "O 72 (In3Ga) 3.94 1.56 1.84 1.77 1.94 0.29", "Zn 54 (5 O) 3.99 17.9 18.5 19.1 18.6 0.32"]}, "run_times": ["r²SCAN ground state, with core levels and field gradients, in VASP, 2 runs (168 to 169 atoms): 403 to 425 s each on 16 vCPUs (AMD EPYC, Intel Xeon).", "LAK ground state, with core levels and field gradients, in VASP (169 atoms): 975 s on 16 vCPUs (AMD EPYC).", "HSE06 ground state, with core levels and field gradients, in VASP (169 atoms): 3,332 s on 16 vCPUs (Intel Xeon)."]}